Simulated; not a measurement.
{"formula": "Ag2MgSiTe4", "space_group": "I-42m", "property": "lattice thermal conductivity", "of": {"temperature_K": 300}, "method": {"name": "the phonons' Boltzmann equation with three-phonon, four-phonon and isotope scattering, and wave-like tunnelling between branches, on forces from r²SCAN+rVV10", "program": "The DFT code, phono3py 4.13 and FourPhonon 1.3, with our own scripts for the force constants", "known_error": "In our test of r²SCAN near 300 K on 7 crystals with such strongly damped phonons, it was typically a factor of 1.4 from the measured value, and mostly too low."}, "notes": ["The crystal is taken as perfectly ordered, and any mixing of its elements on one kind of site, as in a solid solution, would usually lower the conductivity, and greatly if their masses differ widely.", "The conductivity is a mean over directions, for the perfect lattice as it is at 0 K, whether or not that survives to this temperature.", "The force constants were fitted to the forces in 140 randomly displaced supercells, with Born charges found by perturbation theory with r²SCAN.", "The strongest bonds set the cubic forces' share, which says little of a loosely held atom.", "The carriers' medians are weighted by the heat that each mode carries, and that of the free path needn't be the product of the other two. These medians follow whichever modes still carry the heat, so more scattering can raise them.", "Branches are counted from the lowest at each wavevector.", "The phonons' mesh has 1,210 wavevectors, and a listed mode's share of the heat is that of all its equivalent wavevectors together. The modes nearest Γ also stand for the longer waves that the mesh misses, so their shares, and those of the lowest frequencies, depend on the mesh. The four-phonon rates are sampled at random, so the lifetime and share of a mode that is scattered mostly that way can be far off.", "Tunnelling between branches is in the conductivity, and is left out of the shares of the heat and of the medians.", "The grains' walls are taken to scatter every phonon. The values by axis within one grain have the bulk crystal's tunnelling.", "Wavevectors q are in the reciprocal axes of the conventional cell.", "The values leave out spin–orbit coupling.", "The remaining notes are on the crystal's structure and ground state.", "r²SCAN+rVV10 puts Cu's and Ag's filled d levels too high, so such a compound's gap is typically 0.6 to 1.1 eV too narrow, and can close.", "With spin–orbit coupling a gap in r²SCAN+rVV10 is usually too narrow, so it needn't be nearer the real one than the gap without."], "caution": "Some of these results are doubtful; see the notes after them.", "structure": {"cell": {"a": 6.27, "c": 12.535}, "sites": [["Ag", "4d", 0, 0.5, 0.25], ["Mg", "2a", 0, 0, 0], ["Si", "2b", 0, 0, 0.5], ["Te", "8i", 0.2297, 0.2297, 0.3799]], "relaxed_in": "r²SCAN+rVV10", "starting_structure": "a calculated one, made by putting other elements into a structure from the Materials Project or the Crystallography Open Database and relaxing it with the learned potential PET-OMat"}, "values": {"conductivity_W_per_m_K": 0.97, "conductivity_by_axis_W_per_m_K": {"a": 1.1, "b": 1.1, "c": 0.72}, "isotopically_pure_conductivity_W_per_m_K": 0.99, "conductivity_in_100_nm_grains_W_per_m_K": 0.75, "conductivity_by_axis_within_one_100_nm_grain_W_per_m_K": {"a": 0.86, "b": 0.86, "c": 0.52}, "frequency_below_which_heat_is_carried_in_100_nm_grains_cm-1": {"50%": 39, "90%": 95}, "percent_of_heat_by_the_lowest_three_branches_in_100_nm_grains": 46, "lattice_thermal_diffusivity_mm2_per_s": 0.76, "isochoric_heat_capacity_MJ_per_m3_K": 1.28, "heat_carriers": {"median_free_path_nm": 12, "median_speed_km_per_s": 1.5, "median_lifetime_ps": 9.0, "percent_of_heat_capacity_that_carries_half_the_heat": 1.3}, "frequency_below_which_heat_is_carried_cm-1": {"50%": 27, "90%": 89}, "percent_of_heat_by_frequency_cm-1": {"0 to 20": 38, "20 to 40": 25, "40 to 60": 14, "60 to 80": 11, "80 to 100": 6, "100 to 120": 3, "over 120": 4}, "percent_of_heat_by_branch": {"1": 20, "2": 24, "3": 15, "4": 2, "5": 6, "6": 6, "7 to 24": 28}, "modes_that_carry_the_most_heat": [{"branch": 1, "at": "q = (1/11, 0, 0)", "equivalent_wavevectors": 4, "frequency_cm-1": 8, "speed_km_per_s": 1.7, "lifetime_ps": 130, "percent_of_heat": 4.1}, {"branch": 3, "at": "q = (1/11, 0, 0)", "equivalent_wavevectors": 4, "frequency_cm-1": 16, "speed_km_per_s": 3.1, "lifetime_ps": 36, "percent_of_heat": 4.0}, {"branch": 1, "at": "q = (1/11, 0, 1/5)", "equivalent_wavevectors": 8, "frequency_cm-1": 9, "speed_km_per_s": 1.2, "lifetime_ps": 120, "percent_of_heat": 3.5}, {"branch": 3, "at": "q = (0, 0, 1/5)", "equivalent_wavevectors": 2, "frequency_cm-1": 18, "speed_km_per_s": 3.3, "lifetime_ps": 46, "percent_of_heat": 3.1}, {"branch": 2, "at": "q = (1/11, 0, 0)", "equivalent_wavevectors": 4, "frequency_cm-1": 9, "speed_km_per_s": 1.7, "lifetime_ps": 90, "percent_of_heat": 3.0}, {"branch": 2, "at": "q = (2/11, 1/11, 1/5)", "equivalent_wavevectors": 16, "frequency_cm-1": 18, "speed_km_per_s": 1.5, "lifetime_ps": 28, "percent_of_heat": 2.0}, {"branch": 2, "at": "q = (1/11, 0, 1/5)", "equivalent_wavevectors": 8, "frequency_cm-1": 13, "speed_km_per_s": 1.6, "lifetime_ps": 37, "percent_of_heat": 2.0}, {"branch": 2, "at": "q = (1/11, 1/11, 1/5)", "equivalent_wavevectors": 8, "frequency_cm-1": 12, "speed_km_per_s": 1.3, "lifetime_ps": 58, "percent_of_heat": 1.8}], "heat_capacity_weighted_anharmonic_linewidth_percent_of_frequency": 4.3, "cubic_forces_at_classical_thermal_displacements_percent_of_harmonic": 23, "four_phonon_percent_of_heat_carrying_phonons_scattering": 28, "tunnelling_percent_of_conductivity": 10}, "ground_state": {"method": "r²SCAN+rVV10", "program": "dft", "energy_above_hull_meV_per_atom": 30, "magnetic_order": "none"}, "notes_on_the_results": {"notes": ["The conductivity would be 41% higher without four-phonon scattering, and 1% lower in the relaxation-time approximation.", "Our own correction for the longest sound waves, which phono3py's mesh samples poorly, gives 11% of the conductivity.", "Tunnelling isn't calculated again for the mean values without four-phonon scattering, with one isotope of each element and in grains, but is held at 0.10 W/(m K).", "By the fitted force constants, the lowest optical mode at Γ is 31 cm⁻¹, moving the atoms mostly perpendicular to c, with 61% of its kinetic energy on Te and 29% on Ag; and the lowest mode of the waves that double the cell, at q = (1/2, 1/2, 0), is 20 cm⁻¹, moving the atoms mostly perpendicular to c, with 55% of its kinetic energy on Ag and 45% on Te. Under 40 cm⁻¹ the fit can be off by tens of cm⁻¹, and can hide a weak instability.", "At 300 K its phonons are strongly damped. Heat then also shifts their frequencies, which is left out, and can change the value by a third or more.", "A separate calculation of its harmonic spectrum, by frozen waves, found no imaginary mode at its own wavevectors."]}, "run_times": {"this_property": ["Drawing of randomly displaced supercells: 1 s on 4 vCPUs (Intel Xeon).", "r²SCAN+rVV10 single point, 128 runs: from 9 s (24 atoms, 12 k-points) to 39 s (40 atoms, 9 k-points) on 16 vCPUs (AMD EPYC), summing to 30 min.", "r²SCAN+rVV10 single point, 16 runs (24 atoms, 9 k-points): 22 to 28 s each on 4 vCPUs (AMD EPYC), summing to 7.2 min.", "r²SCAN DFPT permittivity and Born charges with their ground state (8 atoms, 5×5×5 k-mesh, further k-points of its own for the field's response): 1.8 min on 4 vCPUs (Intel Xeon 6975P-C).", "phono3py and FourPhonon, phonon Boltzmann transport with three-phonon scattering and randomly sampled four-phonon processes, after a fit of force constants to given forces (8 atoms, 1,210 three-phonon q-points): 3.1 min on 16 vCPUs (Intel Xeon).", "Together these used 9.4 vCPU-hours."]}}